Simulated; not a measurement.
{"series": "Binding of C₂H₇NO, to give Co(II) with n × ethanolamine, at a net charge of +2", "what_changes": "the number of ligands, n", "about": "These values are gathered from the members' own records, and the series may have further members that aren't given here. A pair of members is compared in the methods that have both. The methods disagree on it if two put it in opposite orders, each by more than any stated margin, and it's otherwise too close to tell if one is within that margin. Signs are counted likewise. A percentage is null where the mean size is within the margin. Agreement between methods doesn't show that they're right.", "quantities": [{"quantity": "log₁₀ K of binding, with 12 outer waters", "methods_and_checks": ["Single points in def2-TZVPD and SMD water, with any CCSD(T) in a local approximation (DLPNO) and near its basis limit, on B3LYP-D4's structures and vibrations of the lowest forms that a learned potential proposed, at 25 °C. Any CCSD(T) has ωB97M-V's outer waters. All methods share their arrangements, which scatter by about 6 kJ/mol a solute, so small differences between members may be chance. Against 553 binding constants that were measured, or follow from measured constants, ωB97M-V's values with 12 outer waters were 2.5 powers of ten off on average (50% of their mean size), with a mean error of +1.8. The other methods' average misses were: PBE0-D3(BJ) 3.3, r²SCAN-D4 2.9, CCSD(T) 2.5 (on 131). Between like-charged cases that differ only in the ion or the ligand, the 2741 changes were off by 67% of their measured mean size, and 92% of the 1754 of a power of ten or more had the right sign. Within one oxidation state, the 2708 changes were off by 67% of their measured mean size, and 92% of the 1736 of a power of ten or more had the right sign. The check of ωB97M-V, whose marks were 2 powers of ten, 50% and 85%, was missed."], "members": [{"member": "n = 1", "note": "[Co(H₂O)₆]²⁺ + C₂H₇NO ⇌ [Co(C₂H₇NO)(H₂O)₄]²⁺ + 2 H₂O.", "ωB97M-V": 4.5, "PBE0-D3(BJ)": 4.9, "r²SCAN-D4": 4.0}, {"member": "n = 2", "note": "[Co(C₂H₇NO)(H₂O)₄]²⁺ + C₂H₇NO ⇌ [Co(C₂H₇NO)₂(H₂O)₂]²⁺ + 2 H₂O.", "ωB97M-V": 5.2, "PBE0-D3(BJ)": 6.1, "r²SCAN-D4": 5.3}], "agreement": {"margin": 0.5, "all methods": {"on_each_member's_sign": {"agree": 2, "disagree": 0}, "on_each_pair's_order": {"agree": 1, "disagree": 0}}, "PBE0-D3(BJ) against ωB97M-V": {"on_each_member's_sign": {"agree": 2, "disagree": 0}, "on_each_pair's_order": {"agree": 1, "disagree": 0}, "mean_difference": 0.65, "mean_absolute_difference_as_percent_of_the_mean_size": 13.4, "mean_absolute_difference_in_changes_between_members_as_percent_of_their_mean_size": 71.4}, "r²SCAN-D4 against ωB97M-V": {"on_each_member's_sign": {"agree": 2, "disagree": 0}, "on_each_pair's_order": {"agree": 1, "disagree": 0}, "mean_difference": -0.2, "mean_absolute_difference_as_percent_of_the_mean_size": 6.2, "mean_absolute_difference_in_changes_between_members_as_percent_of_their_mean_size": 85.7}}}, {"quantity": "log₁₀ K of binding, with no outer waters", "methods_and_checks": ["Single points in def2-TZVPD and SMD water, with any CCSD(T) in a local approximation (DLPNO) and near its basis limit, on B3LYP-D4's structures and vibrations of the lowest forms that a learned potential proposed, at 25 °C. Each species' form was chosen by ωB97M-V, allowing for outer waters, and so needn't be its lowest without them, or in another method. Against 553 binding constants that were measured, or follow from measured constants, ωB97M-V's values with no outer waters were 9.3 powers of ten off on average (185% of their mean size), with a mean error of +9.3. The other methods' average misses were: PBE0-D3(BJ) 10.0, r²SCAN-D4 10.1, LC-ωPBE-D3(BJ) 10.4, CCSD(T) 9.1 (on 188). Between like-charged cases that differ only in the ion or the ligand, the 2741 changes were off by 121% of their measured mean size, and 93% of the 1754 of a power of ten or more had the right sign. Within one oxidation state, the 2708 changes were off by 120% of their measured mean size, and 93% of the 1736 of a power of ten or more had the right sign. The check of ωB97M-V, whose marks were 2 powers of ten, 50% and 85%, was missed."], "members": [{"member": "n = 1", "note": "[Co(H₂O)₆]²⁺ + C₂H₇NO ⇌ [Co(C₂H₇NO)(H₂O)₄]²⁺ + 2 H₂O.", "ωB97M-V": 6.8, "PBE0-D3(BJ)": 7.2, "r²SCAN-D4": 6.6, "LC-ωPBE-D3(BJ)": 8.4}, {"member": "n = 2", "note": "[Co(C₂H₇NO)(H₂O)₄]²⁺ + C₂H₇NO ⇌ [Co(C₂H₇NO)₂(H₂O)₂]²⁺ + 2 H₂O.", "ωB97M-V": 5.8, "PBE0-D3(BJ)": 6.3, "r²SCAN-D4": 5.9, "LC-ωPBE-D3(BJ)": 7.4}], "agreement": {"margin": 0.5, "all methods": {"on_each_member's_sign": {"agree": 2, "disagree": 0}, "on_each_pair's_order": {"agree": 1, "disagree": 0}}, "PBE0-D3(BJ) against ωB97M-V": {"on_each_member's_sign": {"agree": 2, "disagree": 0}, "on_each_pair's_order": {"agree": 1, "disagree": 0}, "mean_difference": 0.45, "mean_absolute_difference_as_percent_of_the_mean_size": 7.1, "mean_absolute_difference_in_changes_between_members_as_percent_of_their_mean_size": 10.0}, "r²SCAN-D4 against ωB97M-V": {"on_each_member's_sign": {"agree": 2, "disagree": 0}, "on_each_pair's_order": {"agree": 1, "disagree": 0}, "mean_difference": -0.05, "mean_absolute_difference_as_percent_of_the_mean_size": 2.4, "mean_absolute_difference_in_changes_between_members_as_percent_of_their_mean_size": 30.0}, "LC-ωPBE-D3(BJ) against ωB97M-V": {"on_each_member's_sign": {"agree": 2, "disagree": 0}, "on_each_pair's_order": {"agree": 1, "disagree": 0}, "mean_difference": 1.6, "mean_absolute_difference_as_percent_of_the_mean_size": 25.4, "mean_absolute_difference_in_changes_between_members_as_percent_of_their_mean_size": 0.0}}}, {"quantity": "the product's shortest bond from the centre to that ligand, in Å", "methods_and_checks": ["B3LYP-D4 in C-PCM water, with no outer waters. Each species' form was chosen by ωB97M-V, allowing for outer waters, and so needn't be its lowest without them, or in another method."], "members": [{"member": "n = 1", "note": "In [Co(C₂H₇NO)(H₂O)₄]²⁺.", "B3LYP-D4": 2.117}, {"member": "n = 2", "note": "In [Co(C₂H₇NO)₂(H₂O)₂]²⁺.", "B3LYP-D4": 2.123}]}]}